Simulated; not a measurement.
{"formula": "HfSiO4", "space_group": "I4_1/amd", "property": "point defect", "of": {"defect": "interstitial N"}, "method": {"name": "r²SCAN supercell at one k-point, searched from several starting structures in PBEsol, relaxed in VASP, given its energies by single points in our DFT code, corrected for its size, and set against HSE06's band edges, with VASP's changes of energy in a larger supercell of 252 atoms", "program": "VASP 6.6.1 for the supercells' structures, with our DFT code for their energies, our DFT code for the band edges and the permittivity, and pydefect 0.10.1 for the correction", "known_error": "This sort of defect wasn't checked systematically, but donors' levels deeper than 0.1 eV were 0.4 eV from measured ones on average, and anion vacancies' 0.6 eV; formation energies were 0.5 eV off for Schottky and Frenkel pairs, nearly all in halides, and a like calculation of neutral oxygen vacancies was 0.8 eV off; those tests had no larger supercell. All those tests but the oxygen vacancies' had VASP's energies for the supercells, and not our DFT code's. The cells weren't relaxed again in our DFT code, which would usually change the energies only slightly. A capture's relaxation and emission peak are more sensitive to that."}, "notes": ["The remaining notes are on the crystal's structure and ground state.", "The gap in r²SCAN is typically 20 to 30% too narrow, by our tests."], "caution": "Some of these results are doubtful; see the notes after them.", "structure": {"origin_choice": 2, "cell": {"a": 6.582, "c": 5.971}, "sites": [["Hf", "4a", 0, 0.75, 0.125], ["Si", "4b", 0, 0.25, 0.375], ["O", "16h", 0, 0.0654, 0.1949]], "relaxed_in": "r²SCAN", "starting_structure": "a measured one from the Crystallography Open Database"}, "values": {"host_band_gap_eV": 7.24, "stable_charges": null, "transition_levels": [{"charges": "+5/+4", "above_valence_band_eV": 0.25, "below_conduction_band_eV": 6.99}, {"charges": "+4/+3", "above_valence_band_eV": 0.38, "below_conduction_band_eV": 6.86}, {"charges": "+3/+1", "above_valence_band_eV": null, "below_conduction_band_eV": null}, {"charges": "+1/0", "above_valence_band_eV": null, "below_conduction_band_eV": null}, {"charges": "0/-1", "above_valence_band_eV": 3.07, "below_conduction_band_eV": 4.18}, {"charges": "-1/-3", "above_valence_band_eV": 4.75, "below_conduction_band_eV": 2.49}], "formation_energy_with_fermi_level_at_valence_band_top_eV": {"+5": -0.46, "+4": -0.2, "+3": 0.18, "+2": 3.04, "+1": null, "0": 6.58, "-1": 9.64, "-2": 15.18, "-3": 19.15}, "formation_energy_with_fermi_level_in_mid_gap_eV": 6.02, "growth_for_these_energies": {"favours_the_defect": "most", "chemical_potentials_from_elements_at_0_K_eV": {"N": -1.03}, "in_equilibrium_with": ["N₂ gas at 1000 K and 1 bar"]}, "unpaired_electrons": {"+5": 0, "+4": 1, "+3": 0, "+1": 0, "0": 1, "-1": 0, "-3": 0}, "capture_of_a_carrier": {"charge_before": 0, "captures": "electron", "zero_phonon_line_eV": 4.18, "relaxation_energy_eV": 1.58, "mean_phonon_energy_meV": 78, "huang_rhys_factor": 20.1, "classical_barrier_to_nonradiative_capture_eV": 1.07, "emission_peak_if_radiative_eV": 2.6, "emission_width_at_300_K_eV": 0.87}}, "ground_state": {"method": "r²SCAN", "program": "our DFT code", "energy_above_hull_meV_per_atom": 0, "magnetic_order": "none"}, "notes_on_the_results": {"notes": ["Charges from +5 to −3 were calculated, in a supercell of 96 atoms whose images lie 11.1 Å apart. There, at one mean-value k-point, away from Γ, VASP relaxed 41 defect structures with PBEsol, and then, with r²SCAN, the best at each charge that the defect held. A relaxation stops, often at its first step in the second functional, once it is predicted to gain under 4 meV more in the first or 8 meV in the second, and that gain is counted. One that runs out of steps may have up to 50 meV left. The size correction (after Kumagai and Oba) uses a static permittivity of 11.6.", "Aligned by the mean electrostatic potential, HSE06's valence-band top lies 0.81 eV below r²SCAN's, and its conduction-band bottom 0.50 eV above r²SCAN's, whose gap is 5.94 eV with the supercell's settings. These values leave out spin–orbit coupling, which hardly changes the ground state's gap. Unless it is said below, a deep level stays put while those edges move, so its depth changes by that edge's shift.", "The formation energies and levels are from single points in our DFT code with r²SCAN, at the same k-point, on the structures that VASP relaxed: the perfect cell's and the defect's at charges of +5, +4, +3, +2, +1, 0, −1, −2 and −3. The elements' energies are our DFT code's too, as the chemical potentials are. The structures, the spins, the orbitals that decide which states count, the changes in the larger supercell and the relaxation that follows a capture are VASP's. So are r²SCAN's own gap and band edges above, and the energy by which the perfect crystal traps a carrier, which therefore compares only roughly with the energies here.", "With r²SCAN, VASP also relaxed the states that are stable or nearly so in a larger supercell, of 252 atoms whose images lie 14.5 Å apart, and corrected them likewise. That changed their energies by +0.48 eV at +5, +0.26 eV at +4, +0.20 eV at +3, +0.15 eV at +2, −0.02 eV at +1, −0.03 eV at 0, −0.01 eV at −1, +0.12 eV at −2 and +0.23 eV at −3. The results include those changes, while the structures, the relaxation that follows a capture and any other state's energy are the first cell's. Counting from the valence-band top, the first cell alone gave (+5/+3) at 0.46 eV; (+3/0) at 2.21 eV; (0/−1) at 3.04 eV; (−1/−3) at 4.63 eV. Not all of that is settled. A still larger cell might move (+5/+4) and (−1/−3) by up to as much again, either way.", "The level (−1/−3) takes more than one electron at once (negative U), and there the charge −2 lies 0.79 eV higher.", "At a charge of −3, it has 2 Si at 1.82 Å and 2 Hf at 2.21 to 2.33 Å, and one O atom has moved 0.9 Å away from it. At a charge of −1, it has 1 O at 1.51 Å and 1 Si at 1.71 Å, and one O atom has moved 0.9 Å away from it. At a charge of 0, with one unpaired electron and 84% of the atoms' spin on one N and one O, it has 1 O at 1.38 Å, and one O atom has moved 0.9 Å away from it. At a charge of +3, it has 2 O at 1.27 Å, and one Si atom has moved 1.9 Å away from it. At a charge of +4, with one unpaired electron and 75% of the atoms' spin on one N and two O, it has 2 O at 1.22 Å, and one Si atom has moved 1.8 Å away from it.", "At a charge of +1 it or the atoms near it can rearrange, but the best such structure that was found misses being stable by 0.30 eV where it comes nearest: it has 1 O at 1.24 Å.", "From its element at 0 K, whatever else that would form, it costs 1.03 eV less.", "At a charge of 0 the defect can capture an electron from the conduction-band bottom, which frees 4.18 eV. The atoms then move, by 3.7 amu^½ Å in mass-weighted distance, and give 1.58 eV to phonons, so the emission peaks at 2.60 eV. Of that relaxation, 0.40 eV is the correction for the cell's size, mostly for the ions' polarisation beyond it. The motion and its forces are only those within the cell. By the forces that set off that motion, the phonons' mean energy is 78 meV, and so the Huang–Rhys factor is 20. That makes the band 0.83 eV wide at half its height in the cold, and 0.87 eV at 300 K. The two states' parabolas cross 1.1 eV up, which is the classical barrier to capture without light. Any error in HSE06's gap passes into these energies. Stiff modes rule the phonons' mean energy, so the Huang–Rhys factor is a lower bound. The electron is taken from its band's edge, though by this method it first traps itself in this crystal, by 0.55 eV, which would lower the zero-phonon line by as much. In our tests in GaN, this method's emission peaks were 0.15 to 0.9 eV too low.", "That near the valence-band top, and at so high a charge, (+5/+4) may not lie in the gap at all, given the error of the correction for the cell's size. At a charge of +5 the correction for the cell's size is 3.6 eV. It takes the charge as a point, and hasn't been tested here at so high a charge, so what rests on that state is less sure than usual.", "The closed shell at a charge of +1 came out unstable beside a stable open one, from whose structure it wasn't started. So a lower form or spin of it may have been missed, and its energy and levels aren't settled.", "These numbers aren't settled, and are only for information. The charges that came out stable are +5, +4, +3, 0, −1 and −3. With the Fermi level at the valence-band top, the formation energy came out at 4.75 eV at a charge of +1. Counted from the valence-band top, the runs put the level (+3/0) at 2.13 eV.", "N₂ is taken as no richer than at 1000 K and 1 bar, and all else is at 0 K. With the Fermi level less than 0.09 eV above the valence-band top, or less than 0.86 eV below the conduction-band bottom, its energy is below zero, so it would form until it had pushed the Fermi level back.", "The size correction reaches 3.6 eV in the first supercell, so the energy at a charge of +5 and +4 is less sure. The level (+5/+4) lies inside r²SCAN's own valence band, and would leave the gap if it moved with that edge to HSE06's. The level (+4/+3) lies inside r²SCAN's own valence band, and would leave the gap if it moved with that edge to HSE06's. By this method, the last hole at a charge of +5 and +4 is bound hardly more deeply, if at all, than one that traps itself in the perfect crystal, which gains 0.36 eV with its self-interaction avoided. So it may belong or pass to the host, and those charges may not be stable. The charge +4 is stable by only 0.07 eV, which is within this method's error, so it may not be stable at all. Its structure at a charge of +5 isn't described here, and may differ by bonds that are broken or made. Each charge's spin was chosen at a k-point that splits degenerate levels, and in PBEsol unless another came close there, so a higher one may be the true one. Only its likeliest places were calculated, so a lower one may have been missed. Only the nearest neighbours are listed, so longer bonds may be left out. HSE06 often makes so wide a gap too narrow, by a few tenths of an eV or, in the widest, by over 2 eV, so levels may lie further from one edge or both than is given, and one just inside the true gap may be missed. The edges' error also passes into the formation energies of charged states, and of those with a shallow or localised carrier.", "This defect has no settled list of stable charges in r²SCAN, HSE06 or DD-RSH-CAM, so the functionals aren't compared on those, or on whether it has donor or acceptor levels. Of the levels that can be compared, (+5/+3) differs most: HSE06 and DD-RSH-CAM put it 5% and 16% of the way up their gaps, and differ by 11% of the gap. Levels that aren't settled in r²SCAN, HSE06 or DD-RSH-CAM are left out of this comparison, and the functionals may differ more on those. These results aren't independent: each hybrid starts from r²SCAN's structures and spins and tries no other charge, and r²SCAN takes HSE06's band edges. The programs differ too, since r²SCAN's energies are our DFT code's and a hybrid's are VASP's, which can account for part of any disagreement. In r²SCAN, the two programs put this defect's levels up to 0.10 eV apart, or 1.3% of the gap."]}, "run_times": {"this_property": ["Our DFT code, r²SCAN single point, 11 runs: from 4 s (12 atoms, 4×4×4 k-mesh) to 72 s (96 atoms, 1 k-point) on 4 vCPUs, summing to 7.2 min.", "Our DFT code, HSE06 single point with band energies (12 atoms, 45 k-points, bands at 6 k-points): 41 s on 16 vCPUs (AMD EPYC).", "Our DFT code, r²SCAN single point with band energies (12 atoms, 192 k-points, bands at 4 k-points): 10 s on 4 vCPUs (AMD EPYC).", "Our DFT code, r²SCAN DFPT Γ-point phonons, permittivity and Born charges with their ground state (12 atoms, 4×4×4 k-mesh, further k-points of its own for the field's response): 31 s on 4 vCPUs (AMD EPYC 9R45).", "pydefect, finite-size charge corrections, 65 runs: 2 to 5 s each on 4 vCPUs, summing to 2.5 min.", "Its runs, timed or not, include those on the perfect crystal, and any on an element, but not those behind its hull of competing phases."]}}